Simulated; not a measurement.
{"material": "Ge/Al₀.₆₈₇₅Ga₀.₃₁₂₅As₀.₅P₀.₅ on Ge(110)", "family": "junctions between semiconductors of different families", "design": {"substrate": "Ge", "face": "110", "first": "Ge", "second": "Al0.6875Ga0.3125As0.5P0.5"}, "junction": "Ge/Al₀.₆₈₇₅Ga₀.₃₁₂₅As₀.₅P₀.₅ on Ge(110)", "substrate": "Ge", "face": "110", "method": "VASP. Each layer is strained to the substrate's lattice and relaxed in r²SCAN+rVV10. Its band edges are HSE06's, plus the shift that spin–orbit coupling gives the valence edge in r²SCAN. A superlattice of the two, relaxed in r²SCAN, lines them up. An alloy's conduction edge is the centre of its lowest unfolded valley. Its valence edge comes from the centre of its cell's three top levels, split again by the standard three-band formula, with its parents' calculated splitting under this strain and the cell's own strength of spin–orbit coupling.", "check_against_measurements": {"summary": "Against 14 measured junctions between families, the barrier for holes missed by 0.38 eV on average and by up to 0.75. Ten have germanium or its tin alloy as one side, six of them from one laboratory, and all ten steps came out too large in size. Only two join a III–V to a II–VI, and both came out about 0.2 eV too small. The other two, with silicon and copper chloride, came out 0.6 eV too small, and silicon-rich layers were left out of these rules after that was seen. Ten were measured on (001), where the offset depends on the interface's make-up, and all were calculated on (110). Barriers for electrons missed by 0.34 on average, their changes were no better than predicting none, and the gaps weren't scored.", "properties": {"barrier for holes": {"bar": "missed, with values 0.38 eV off on average against a bar of 0.34, though its error in a change is 0.17 where predicting no change has 0.49", "least_change_taken_as_resolved": "0.65 eV"}}, "failed": {"barrier for electrons": "an error in a change of 0.34 eV, against a bar of 0.17 and 0.33 for predicting no change"}}, "limits": "The atoms are at rest and the interfaces abrupt. Each layer is taken as coherent and uniform, whether or not it could be grown so. This method's gaps are mostly too small, by up to about 0.3 eV in cubic III–V compounds, 0.5 in cubic II–VI ones and 0.9 in ZnO, so it can close a narrow gap that is really open. Real interfaces between families mix and dope each other, which is left out. Against the centre of the top levels in cells of 256 atoms, in r²SCAN without spin–orbit coupling, an alloy's valence edge was mostly within 0.04 eV, but up to 0.12 too low in alloys of very unlike anions, whose highest, partly localised level lay up to 0.18 above it. The small cell also mixes the valleys, so the conduction edge can lie 0.3 eV above the cell's lowest level, and is then uncertain by about 0.1.", "definition": "A barrier is the step in energy that a carrier meets in passing from the first layer into the second, as the mean of the superlattice's two interfaces. For electrons it is the second layer's conduction edge less the first's, and for holes the first layer's valence edge less the second's.", "barriers_eV": {"HSE06": {"electrons": 0.058, "holes": 1.143}, "HSE06 with spin–orbit coupling": {"electrons": 0.058, "holes": 1.208}}, "alignment_as_calculated": "of type I, with both carriers in the first layer, though its smaller barrier is near enough to zero for the method's error to change the type", "first_layer": {"material": "Ge", "cell": "four atoms", "unstrained_a_by_Vegards_law_A": 5.65, "mean_strain_in_plane_percent": 0.0, "strain_along_growth_axis_percent": -0.0, "mean_tensile_stress_in_plane_GPa": -0.1, "mean_bond_lengths_A": {"Ge–Ge": 2.447}, "band_gap_eV": {"HSE06": 0.812, "HSE06 with spin–orbit coupling": 0.716}, "HSE06_valleys_above_conduction_edge_eV": {"L": [-0.0, -0.0, 0.0, 0.0], "Γ": [0.09], "Δ": [0.24, 0.24, 0.24], "X": [0.44, 0.44, 0.44]}, "r2SCAN_splitting_of_top_two_valence_bands_eV": 0.0, "structure_before_relaxing": {"cell_A": [[3.995, 0.0, 0.0], [0.0, 5.65, 0.0], [0.0, 0.0, 3.995]], "symbols": ["Ge", "Ge", "Ge", "Ge"], "positions_A": [[0.0, 0.0, 0.999], [0.0, 1.412, 2.996], [1.998, 2.825, 2.996], [1.998, 4.238, 0.999]]}, "structure_after_relaxing": {"cell_A": [[3.995, 0.0, 0.0], [0.0, 5.65, 0.0], [0.0, 0.0, 3.995]], "symbols": ["Ge", "Ge", "Ge", "Ge"], "positions_A": [[0.0, 0.0, 0.999], [0.0, 1.412, 2.996], [1.998, 2.825, 2.996], [1.998, 4.238, 0.999]]}}, "second_layer": {"material": "Al0.6875Ga0.3125As0.5P0.5", "cell": "one special quasirandom structure of 32 atoms", "unstrained_a_by_Vegards_law_A": 5.558, "mean_strain_in_plane_percent": 1.66, "strain_along_growth_axis_percent": -0.91, "mean_tensile_stress_in_plane_GPa": 2.9, "mean_bond_lengths_A": {"Al–As": 2.459, "Al–P": 2.394, "Ga–As": 2.463, "Ga–P": 2.39}, "band_gap_eV": {"HSE06": 2.013, "HSE06 with spin–orbit coupling": 1.982}, "HSE06_valleys_above_conduction_edge_eV": {"X": [0.0, 0.0, 0.0], "Δ": [0.1, 0.1, 0.1], "L": [0.48, 0.47, 0.69, 0.67], "Γ": [0.6]}, "splitting_of_top_two_valence_bands_from_its_parents_under_this_strain_eV": 0.152, "small_cells_own_highest_level_above_the_valence_edge_eV": 0.009, "structure_before_relaxing": {"cell_A": [[7.99, 0.0, 0.0], [0.0, 11.3, 0.0], [0.0, 0.0, 7.783]], "symbols": ["Al", "As", "Al", "As", "Al", "As", "Al", "As", "Ga", "P", "Al", "P", "Ga", "As", "Al", "As", "Al", "P", "Al", "P", "Al", "As", "Ga", "As", "Al", "P", "Ga", "P", "Ga", "P", "Al", "P"], "positions_A": [[0.0, 0.0, 0.973], [0.0, 1.412, 2.919], [1.998, 2.825, 2.919], [1.998, 4.238, 0.973], [0.0, 0.0, 4.864], [0.0, 1.412, 6.81], [1.998, 2.825, 6.81], [1.998, 4.238, 4.864], [0.0, 5.65, 0.973], [0.0, 7.062, 2.919], [1.998, 8.475, 2.919], [1.998, 9.888, 0.973], [0.0, 5.65, 4.864], [0.0, 7.062, 6.81], [1.998, 8.475, 6.81], [1.998, 9.888, 4.864], [3.995, 0.0, 0.973], [3.995, 1.412, 2.919], [5.993, 2.825, 2.919], [5.993, 4.238, 0.973], [3.995, 0.0, 4.864], [3.995, 1.412, 6.81], [5.993, 2.825, 6.81], [5.993, 4.238, 4.864], [3.995, 5.65, 0.973], [3.995, 7.062, 2.919], [5.993, 8.475, 2.919], [5.993, 9.888, 0.973], [3.995, 5.65, 4.864], [3.995, 7.062, 6.81], [5.993, 8.475, 6.81], [5.993, 9.888, 4.864]]}, "structure_after_relaxing": {"cell_A": [[7.99, 0.0, 0.0], [0.0, 11.3, 0.0], [0.0, 0.0, 7.789]], "symbols": ["Al", "As", "Al", "As", "Al", "As", "Al", "As", "Ga", "P", "Al", "P", "Ga", "As", "Al", "As", "Al", "P", "Al", "P", "Al", "As", "Ga", "As", "Al", "P", "Ga", "P", "Ga", "P", "Al", "P"], "positions_A": [[-0.003, -0.103, 0.979], [-0.014, 1.404, 2.906], [2.046, 2.774, 2.916], [2.013, 4.276, 0.99], [-0.053, -0.057, 4.863], [-0.014, 1.397, 6.829], [1.997, 2.822, 6.819], [2.012, 4.272, 4.852], [-0.054, 5.643, 1.02], [-0.014, 7.091, 2.905], [2.0, 8.421, 2.877], [2.013, 9.872, 0.99], [-0.004, 5.689, 4.821], [-0.013, 7.099, 6.829], [2.049, 8.463, 6.862], [2.009, 9.876, 4.856], [4.0, -0.059, 1.02], [4.01, 1.399, 2.904], [5.945, 2.814, 2.871], [5.975, 4.271, 0.992], [4.045, -0.014, 4.818], [4.008, 1.399, 6.828], [5.992, 2.865, 6.864], [5.979, 4.269, 4.851], [4.045, 5.69, 0.975], [4.01, 7.093, 2.906], [5.991, 8.458, 2.919], [5.979, 9.871, 0.987], [4.0, 5.734, 4.867], [4.012, 7.097, 6.831], [5.944, 8.506, 6.816], [5.977, 9.87, 4.853]]}}, "superlattice_before_relaxing": {"cell_A": [[7.99, 0.0, 0.0], [0.0, 11.3, 0.0], [0.0, 0.0, 31.558]], "symbols": ["Ge", "Ge", "Ge", "Ge", "Ge", "Ge", "Ge", "Ge", "Ge", "Ge", "Ge", "Ge", "Ge", "Ge", "Ge", "Ge", "Ge", "Ge", "Ge", "Ge", "Ge", "Ge", "Ge", "Ge", "Ge", "Ge", "Ge", "Ge", "Ge", "Ge", "Ge", "Ge", "Ge", "Ge", "Ge", "Ge", "Ge", "Ge", "Ge", "Ge", "Ge", "Ge", "Ge", "Ge", "Ge", "Ge", "Ge", "Ge", "Ge", "Ge", "Ge", "Ge", "Ge", "Ge", "Ge", "Ge", "Ge", "Ge", "Ge", "Ge", "Ge", "Ge", "Ge", "Ge", "Al", "As", "Al", "As", "Al", "As", "Al", "As", "Ga", "P", "Al", "P", "Ga", "As", "Al", "As", "Al", "P", "Al", "P", "Al", "As", "Ga", "As", "Al", "P", "Ga", "P", "Ga", "P", "Al", "P", "Al", "As", "Al", "As", "Al", "As", "Al", "As", "Ga", "P", "Al", "P", "Ga", "As", "Al", "As", "Al", "P", "Al", "P", "Al", "As", "Ga", "As", "Al", "P", "Ga", "P", "Ga", "P", "Al", "P"], "positions_A": [[7.99, 0.0, 0.999], [7.99, 1.412, 2.996], [1.998, 2.825, 2.996], [1.998, 4.238, 0.999], [7.99, 0.0, 4.994], [7.99, 1.412, 6.992], [1.998, 2.825, 6.992], [1.998, 4.238, 4.994], [7.99, 0.0, 8.989], [7.99, 1.412, 10.987], [1.998, 2.825, 10.987], [1.998, 4.238, 8.989], [7.99, 0.0, 12.984], [7.99, 1.412, 14.982], [1.998, 2.825, 14.982], [1.998, 4.238, 12.984], [7.99, 5.65, 0.999], [7.99, 7.062, 2.996], [1.998, 8.475, 2.996], [1.998, 9.888, 0.999], [7.99, 5.65, 4.994], [7.99, 7.062, 6.992], [1.998, 8.475, 6.992], [1.998, 9.888, 4.994], [7.99, 5.65, 8.989], [7.99, 7.062, 10.987], [1.998, 8.475, 10.987], [1.998, 9.888, 8.989], [7.99, 5.65, 12.984], [7.99, 7.062, 14.982], [1.998, 8.475, 14.982], [1.998, 9.888, 12.984], [3.995, 0.0, 0.999], [3.995, 1.412, 2.996], [5.993, 2.825, 2.996], [5.993, 4.238, 0.999], [3.995, 0.0, 4.994], [3.995, 1.412, 6.992], [5.993, 2.825, 6.992], [5.993, 4.238, 4.994], [3.995, 0.0, 8.989], [3.995, 1.412, 10.987], [5.993, 2.825, 10.987], [5.993, 4.238, 8.989], [3.995, 0.0, 12.984], [3.995, 1.412, 14.982], [5.993, 2.825, 14.982], [5.993, 4.238, 12.984], [3.995, 5.65, 0.999], [3.995, 7.062, 2.996], [5.993, 8.475, 2.996], [5.993, 9.888, 0.999], [3.995, 5.65, 4.994], [3.995, 7.062, 6.992], [5.993, 8.475, 6.992], [5.993, 9.888, 4.994], [3.995, 5.65, 8.989], [3.995, 7.062, 10.987], [5.993, 8.475, 10.987], [5.993, 9.888, 8.989], [3.995, 5.65, 12.984], [3.995, 7.062, 14.982], [5.993, 8.475, 14.982], [5.993, 9.888, 12.984], [7.987, 11.197, 16.96], [7.977, 1.404, 18.887], [2.046, 2.774, 18.897], [2.013, 4.276, 16.97], [7.937, 11.243, 20.843], [7.977, 1.397, 22.81], [1.997, 2.822, 22.8], [2.012, 4.272, 20.833], [7.937, 5.643, 17.0], [7.977, 7.091, 18.886], [2.0, 8.421, 18.858], [2.013, 9.872, 16.97], [7.987, 5.689, 20.802], [7.977, 7.099, 22.81], [2.049, 8.463, 22.843], [2.009, 9.876, 20.837], [4.0, 11.241, 17.001], [4.01, 1.399, 18.884], [5.945, 2.814, 18.851], [5.975, 4.271, 16.972], [4.045, 11.286, 20.798], [4.008, 1.399, 22.808], [5.992, 2.865, 22.845], [5.979, 4.269, 20.831], [4.045, 5.69, 16.956], [4.01, 7.093, 18.887], [5.991, 8.458, 18.899], [5.979, 9.871, 16.968], [4.0, 5.734, 20.848], [4.012, 7.097, 22.812], [5.944, 8.506, 22.796], [5.977, 9.87, 20.834], [7.987, 11.197, 24.748], [7.977, 1.404, 26.676], [2.046, 2.774, 26.685], [2.013, 4.276, 24.759], [7.937, 11.243, 28.632], [7.977, 1.397, 30.598], [1.997, 2.822, 30.588], [2.012, 4.272, 28.621], [7.937, 5.643, 24.789], [7.977, 7.091, 26.674], [2.0, 8.421, 26.646], [2.013, 9.872, 24.759], [7.987, 5.689, 28.59], [7.977, 7.099, 30.598], [2.049, 8.463, 30.632], [2.009, 9.876, 28.625], [4.0, 11.241, 24.789], [4.01, 1.399, 26.673], [5.945, 2.814, 26.64], [5.975, 4.271, 24.761], [4.045, 11.286, 28.587], [4.008, 1.399, 30.597], [5.992, 2.865, 30.634], [5.979, 4.269, 28.62], [4.045, 5.69, 24.744], [4.01, 7.093, 26.675], [5.991, 8.458, 26.688], [5.979, 9.871, 24.756], [4.0, 5.734, 28.637], [4.012, 7.097, 30.601], [5.944, 8.506, 30.585], [5.977, 9.87, 28.622]]}, "superlattice_after_relaxing": {"cell_A": [[7.99, 0.0, 0.0], [0.0, 11.3, 0.0], [0.0, 0.0, 31.558]], "symbols": ["Ge", "Ge", "Ge", "Ge", "Ge", "Ge", "Ge", "Ge", "Ge", "Ge", "Ge", "Ge", "Ge", "Ge", "Ge", "Ge", "Ge", "Ge", "Ge", "Ge", "Ge", "Ge", "Ge", "Ge", "Ge", "Ge", "Ge", "Ge", "Ge", "Ge", "Ge", "Ge", "Ge", "Ge", "Ge", "Ge", "Ge", "Ge", "Ge", "Ge", "Ge", "Ge", "Ge", "Ge", "Ge", "Ge", "Ge", "Ge", "Ge", "Ge", "Ge", "Ge", "Ge", "Ge", "Ge", "Ge", "Ge", "Ge", "Ge", "Ge", "Ge", "Ge", "Ge", "Ge", "Al", "As", "Al", "As", "Al", "As", "Al", "As", "Ga", "P", "Al", "P", "Ga", "As", "Al", "As", "Al", "P", "Al", "P", "Al", "As", "Ga", "As", "Al", "P", "Ga", "P", "Ga", "P", "Al", "P", "Al", "As", "Al", "As", "Al", "As", "Al", "As", "Ga", "P", "Al", "P", "Ga", "As", "Al", "As", "Al", "P", "Al", "P", "Al", "As", "Ga", "As", "Al", "P", "Ga", "P", "Ga", "P", "Al", "P"], "positions_A": [[7.989, 0.014, 1.058], [7.994, 1.517, 2.995], [2.0, 2.942, 3.013], [2.001, 4.275, 0.967], [7.991, 0.098, 4.994], [7.99, 1.504, 6.997], [1.998, 2.917, 7.012], [1.997, 4.33, 5.018], [7.99, 0.091, 8.992], [7.992, 1.507, 10.982], [1.998, 2.922, 11.005], [1.999, 4.331, 9.007], [7.987, 0.114, 12.981], [7.985, 1.42, 15.038], [1.997, 2.835, 14.948], [1.999, 4.333, 13.008], [7.993, 5.685, 1.045], [7.99, 7.167, 3.001], [1.998, 8.582, 3.022], [2.006, 9.908, 0.978], [7.99, 5.744, 4.998], [7.99, 7.156, 6.999], [1.998, 8.569, 7.017], [1.997, 9.981, 5.022], [7.99, 5.743, 8.997], [7.991, 7.151, 10.998], [1.998, 8.566, 11.023], [1.998, 9.977, 9.019], [7.99, 5.752, 13.002], [7.981, 7.098, 15.042], [2.003, 8.51, 14.986], [1.995, 9.992, 13.021], [3.996, 0.03, 1.061], [3.992, 1.52, 3.003], [5.99, 2.93, 3.017], [5.988, 4.287, 0.986], [3.995, 0.095, 4.998], [3.996, 1.503, 7.0], [5.993, 2.918, 7.017], [5.994, 4.329, 5.018], [3.996, 0.091, 8.998], [3.994, 1.504, 10.993], [5.992, 2.918, 11.019], [5.992, 4.33, 9.016], [3.998, 0.108, 12.996], [4.0, 1.424, 15.052], [5.993, 2.864, 14.992], [5.992, 4.336, 13.024], [3.993, 5.712, 0.997], [3.995, 7.168, 2.982], [5.992, 8.58, 3.01], [5.984, 9.909, 0.965], [3.996, 5.741, 4.983], [3.996, 7.155, 6.988], [5.993, 8.57, 7.011], [5.993, 9.982, 5.011], [3.996, 5.745, 8.991], [3.995, 7.15, 10.995], [5.993, 8.563, 11.02], [5.993, 9.976, 9.016], [3.995, 5.755, 13.002], [4.004, 7.093, 15.049], [5.986, 8.527, 14.985], [5.995, 9.995, 13.013], [7.991, 11.148, 16.942], [7.975, 1.313, 18.9], [2.043, 2.668, 18.89], [1.999, 4.202, 16.985], [7.937, 11.154, 20.847], [7.978, 1.315, 22.806], [1.997, 2.738, 22.779], [2.013, 4.191, 20.812], [7.933, 5.604, 16.974], [7.976, 7.005, 18.894], [1.998, 8.324, 18.844], [2.005, 9.808, 16.973], [7.986, 5.607, 20.801], [7.978, 7.018, 22.804], [2.049, 8.382, 22.822], [2.01, 9.792, 20.814], [3.996, 11.184, 16.986], [4.012, 1.308, 18.895], [5.949, 2.716, 18.84], [5.99, 4.187, 16.972], [4.045, 11.199, 20.8], [4.006, 1.317, 22.802], [5.992, 2.78, 22.821], [5.978, 4.188, 20.811], [4.05, 5.594, 17.004], [4.01, 7.008, 18.915], [5.994, 8.37, 18.895], [5.987, 9.815, 16.984], [4.0, 5.654, 20.861], [4.011, 7.017, 22.817], [5.944, 8.422, 22.782], [5.977, 9.788, 20.825], [7.988, 11.117, 24.743], [7.976, 1.318, 26.678], [2.047, 2.684, 26.661], [2.013, 4.189, 24.737], [7.938, 11.136, 28.624], [7.977, 1.351, 30.558], [1.997, 2.777, 30.579], [2.014, 4.187, 28.585], [7.937, 5.557, 24.773], [7.977, 7.009, 26.653], [2.001, 8.334, 26.606], [2.012, 9.793, 24.73], [7.985, 5.591, 28.559], [7.984, 7.038, 30.547], [2.052, 8.398, 30.586], [2.011, 9.787, 28.573], [3.999, 11.159, 24.777], [4.011, 1.313, 26.663], [5.945, 2.728, 26.607], [5.975, 4.185, 24.733], [4.045, 11.185, 28.567], [4.008, 1.355, 30.545], [5.992, 2.816, 30.611], [5.976, 4.182, 28.572], [4.045, 5.603, 24.735], [4.009, 7.012, 26.656], [5.992, 8.374, 26.647], [5.98, 9.794, 24.729], [4.0, 5.64, 28.609], [4.002, 7.022, 30.558], [5.938, 8.432, 30.54], [5.976, 9.776, 28.574]]}, "run_times": ["r²SCAN+rVV10 relaxation of a strained layer in VASP, 2 runs (4 to 32 atoms): 65 to 1,199 s each on 16 vCPUs (AMD EPYC, Intel Xeon).", "r²SCAN and HSE06 levels of a strained layer in VASP, 2 runs (4 to 32 atoms): 246 to 706 s each on 16 vCPUs (AMD EPYC, Intel Xeon).", "r²SCAN levels of a strained layer, without and with spin–orbit coupling, in VASP, 2 runs (4 to 32 atoms): 62 to 426 s each on 16 vCPUs (AMD EPYC, Intel Xeon).", "r²SCAN relaxation of the superlattice in VASP (128 atoms): 2,103 s on 60 vCPUs (Intel Xeon)."]}